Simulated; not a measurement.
{"formula": "AlV4Se8", "space_group": "F-43m", "property": "relaxed structure and formation energy", "method": {"name": "r²SCAN", "program": "dft", "known_error": "On magnetic metals in our tests, it missed measured formation enthalpies by 0.08 eV per atom and volumes by 2% on average. Its competing phases and elements may have used any of our builds. Put on one zero, their energies agreed within 0.13 meV per atom in nine of ten, but about one magnetic run in fifty ended in another state."}, "notes": ["A learned potential took the relaxation's first steps, and DFT finished it. No distortion of lower symmetry was looked for, except any that an order of spins or orbitals brings, so the crystal may be unstable against one.", "The hull is built from a list of measured and predicted phases of these elements, in the same method. Most of those were relaxed by a learned potential and then loosely by DFT, which in a few left the potential's cell as it was.", "In our tests the cohesive energies of 22 transition metals missed by 0.4 eV per atom on average, and a compound carries its elements' errors in proportion.", "A label such as Se1 counts that element's sites, in the structure's order.", "The formation energy is relative to fcc Al, bcc V and trigonal Se.", "Our list of phases has no other structure of this formula, so none was compared.", "r²SCAN can give a metal moments that are too large, or that the real one lacks, and can choose the wrong order."], "caution": "Some of these results are doubtful; see the notes after them.", "values": {"formation_energy_eV_per_atom": -0.966, "energy_above_hull_meV_per_atom": 12, "cohesive_energy_eV_per_atom": 4.23, "band_gap_eV": 0.0, "states_at_fermi_level_per_eV_per_atom": 0.07, "unenhanced_sommerfeld_coefficient_mJ_per_K2_per_mol_of_atoms": 0.16, "density_g_per_cm3": 5.39, "volume_Å3_per_atom": 20.43, "magnetic_order": "ferromagnetic", "kind_of_order_is_decided_in_this_method": true, "net_moment_μB_per_formula_unit": 5.0, "dimensions_of_bonding": 3, "is_polar": false, "nearest_neighbours_Å": {"Al–Se": 2.4, "V–Se": 2.42}, "neighbours": {"Al": "4 Se at 2.40 Å [AlSe₄ tetrahedron]", "V": "6 Se (3 at 2.42 and 3 at 2.70 Å) and 3 V at 3.00 Å [VSe₆ octahedron, uneven bonds, angles 76 to 102°]", "Se1": "1 Al at 2.40 Å and 3 V at 2.70 Å", "Se2": "3 V at 2.42 Å"}, "lowest_mixture_of_other_formulas": [{"formula": "V5Se8", "space_group": "C2/m", "share_of_atoms": 0.793, "formation_energy_eV_per_atom": -0.98, "structure_is_from": "the Materials Project"}, {"formula": "Al2Se3", "space_group": "Cc", "share_of_atoms": 0.192, "formation_energy_eV_per_atom": -1.006, "structure_is_from": "the Materials Project"}, {"formula": "V2Se9", "space_group": "C2/c", "share_of_atoms": 0.015, "formation_energy_eV_per_atom": -0.478, "structure_is_from": "the Materials Project"}], "energy_above_that_mixture_meV_per_atom": 12}, "structure": {"cell": {"a": 10.204}, "sites": [["Al", "4a", 0, 0, 0], ["V", "16e", 0.3961, 0.3961, 0.3961], ["Se", "16e", 0.1356, 0.1356, 0.1356], ["Se", "16e", 0.6307, 0.6307, 0.6307]], "relaxed_in": "r²SCAN", "before_relaxation": {"source": "a calculated one, made by putting other elements into a structure from the Materials Project or the Crystallography Open Database and relaxing it with the learned potential PET-OMat", "space_group": "F-43m", "cell": {"a": 10.219}, "sites": [["Al", "4a", 0, 0, 0], ["V", "16e", 0.3963, 0.3963, 0.3963], ["Se", "16e", 0.1365, 0.1365, 0.1365], ["Se", "16e", 0.6307, 0.6307, 0.6307]]}}, "notes_on_the_results": {"notes": ["The states at the Fermi level are averaged over about 0.1 eV. Its bands overlap so little that this average may be what gives it most of them, so they and the Sommerfeld coefficient are only rough.", "Through its 4 Se, Al shares corners with 12 V. Through its 6 Se, V shares edges with 6 V, and corners with 3 Al.", "The relaxed crystal is itself among the listed phases, one built by analogy with a form of GaV₄Se₈.", "The V ions lie on a symmetry axis and, by a rough count from the net moment, may have their d level partly filled, and no run started from a Jahn–Teller distortion that alternates from ion to ion. So r²SCAN could have missed a gap that needs such a distortion, or an order of the orbitals or charges.", "Any gap is under 0.05 eV, as the valence and conduction bands touch or nearly do. They are at most 0.01 eV apart.", "Its bands, in r²SCAN, touch or overlap only slightly, and that functional can close a real gap."]}, "run_times": {"relaxation_and_ground_state": ["The learned potential PET-OMat, first guess at the structure, which DFT may not use (13 atoms): 10 s on 4 vCPUs (Intel Xeon).", "r²SCAN single point, 6 runs (13 atoms): from 13 s (5×5×5 k-mesh, light settings) to 63 s (5×5×5 k-mesh, spin-polarised, light settings) on 4 vCPUs (Intel Xeon), summing to 3.1 min.", "r²SCAN single point, 7 runs (spin-polarised): from 9 s (26 atoms, 64 k-points, light settings) to 52 s (26 atoms, 192 k-points) on 16 vCPUs, summing to 3.3 min.", "r²SCAN relaxation, 3 runs (spin-polarised): from 27 s (13 atoms, 6×6×6 k-mesh, 6 steps) to 91 s (26 atoms, 72 k-points, 8 steps) on 16 vCPUs, summing to 2.8 min.", "r²SCAN single point with band energies, 5 runs (13 atoms, 432 k-points, spin-polarised): from 8 s (bands at 12 k-points) to 38 s (bands at 49 k-points) on 16 vCPUs, summing to 86 s.", "Together these used 2.2 vCPU-hours."]}}